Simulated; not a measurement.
{"formula": "ScTi2Co2", "space_group": "I4/mmm", "property": "magnetic ground state among collinear orders", "method": {"name": "r²SCAN", "program": "dft", "known_error": "On metals of V to Ni other than oxides and halides in our tests, it told rightly whether a magnet has a net moment or is an antiferromagnet in 82 of 96, made strong magnets' net moments 14% too large on average, and gave moments to 13 of 22 that have no magnetic order. Its competing phases and elements may have used any of our builds. Put on one zero, their energies agreed within 0.13 meV per atom in nine of ten, but about one magnetic run in fifty ended in another state."}, "notes": ["r²SCAN puts the magnetic metals Cr, Fe and Co too low in energy beside many of their compounds, so one that has been made can seem unstable, most of all where that element is among its competing phases."], "values": {"magnetic_order": "none", "kind_of_order_is_decided_in_this_method": true, "net_moment_μB_per_formula_unit": 0.0}, "structure": {"cell": {"a": 4.07, "c": 9.526}, "sites": [["Sc", "2a", 0, 0, 0], ["Ti", "4d", 0, 0.5, 0.25], ["Co", "4e", 0, 0, 0.3874]], "relaxed_in": "r²SCAN", "starting_structure": "a calculated one from the Alexandria database"}, "ground_state": {"method": "r²SCAN", "program": "dft", "energy_above_hull_meV_per_atom": 159}, "notes_on_the_results": {"notes": ["No lower state came from starting with parallel or opposed spins."]}}